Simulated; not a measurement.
{"formula": "YPSe3S", "space_group": "P-1", "property": "point defect", "of": {"defect": "Mg on Y's site"}, "method": {"name": "HSE06 supercell at one k-point, with the atoms held where r²SCAN+rVV10 left them after a search in PBEsol, and corrected for its size", "program": "VASP 6.6.1, with our DFT code for the band gap and the permittivities, and pydefect 0.10.1 for the correction", "known_error": "Only two deep acceptors' levels were checked, which were 0.06 and 0.13 eV deeper than measured; it binds localised holes less deeply than our study in r²SCAN, by up to 2 eV in the widest gaps."}, "notes": ["Charges from +3 to −1 were calculated, in a supercell of 48 atoms whose images lie 11.0 Å apart. There, at one mean-value k-point, away from Γ, VASP relaxed 18 defect structures with PBEsol, and then, with r²SCAN+rVV10, the best at each charge that the defect held. A relaxation stops, often at its first step in the second functional, once it is predicted to gain under 4 meV more in the first or 8 meV in the second, and that gain is counted. One that runs out of steps may have up to 50 meV left. The size correction (after Kumagai and Oba) uses a static permittivity of 5.5 to 10.8 by axis.", "This Mg has no valence electron left to give once the defect's charge is −1, so at +3 the further holes are on the host's atoms. Only the nearest neighbours are listed, so longer bonds may be left out.", "The remaining notes are on the crystal's structure and ground state.", "The gap in r²SCAN+rVV10 is typically 20 to 30% too narrow, by our tests."], "caution": "Some of these results are doubtful; see the notes after them.", "values": {"host_band_gap_eV": 2.15, "stable_charges": null, "transition_levels": [{"charges": "+3/0", "above_valence_band_eV": null, "below_conduction_band_eV": null}, {"charges": "0/-1", "above_valence_band_eV": 0.66, "below_conduction_band_eV": 1.49}]}, "structure": {"cell": {"a": 6.664, "b": 6.819, "c": 7.162, "alpha": 84.92, "beta": 88.39, "gamma": 80.21}, "sites": [["Y", "2i", 0.2122, 0.1963, 0.0662], ["P", "2i", 0.3076, 0.7704, 0.7986], ["Se", "2i", 0.0753, 0.0421, 0.7341], ["Se", "2i", 0.1225, 0.533, 0.7679], ["Se", "2i", 0.4276, 0.2614, 0.3846], ["S", "2i", 0.3949, 0.7772, 0.0727]], "relaxed_in": "r²SCAN+rVV10", "starting_structure": "a calculated one from the Open Quantum Materials Database"}, "ground_state": {"method": "r²SCAN+rVV10", "program": "our DFT code", "energy_above_hull_meV_per_atom": 15, "magnetic_order": "none"}, "notes_on_the_results": {"notes": ["VASP then ran HSE06 on four of the defect's structures and on the perfect cell, with the atoms held. Those are the states that were stable in r²SCAN or might become so, and the hybrid hasn't tested any other charge. The valence-band top is the perfect cell's highest level, moved by r²SCAN's step from its k-point to the true top, and the gap of 2.1 eV is HSE06's by our DFT code.", "As the Fermi level rises through the gap, the defect's charge seems to go from +3 to 0, then −1. (+3/0) isn't settled: at a charge of +2, no state was found that holds its electron, but with a calculated band mass of 0.72 free-electron masses that would be bound too tightly for a hydrogen-like model. The charge of 0 may not be stable at all, since the state at a charge of +1 may lie lower. (0/−1) lies 0.66 eV above the valence-band top and 1.49 eV below the conduction-band bottom.", "Counting from the valence-band top, the study from r²SCAN+rVV10's energies, in the same gap, has (0/−1) at 0.86 eV. That study's energy at a charge of 0 isn't plain r²SCAN's, whose self-interaction tends to spread a carrier. The trapped hole's energy is taken from its orbital, as calculated in the same structure without that carrier.", "At a charge of −1, it has 5 Se at 2.62 to 3.18 Å, 2 S at 2.80 to 2.86 Å and 1 P at 3.30 Å, where Y had 2 S at 2.80 to 2.91 Å, 5 Se at 2.83 to 2.99 Å and 1 P at 3.42 Å. At a charge of 0, with one unpaired electron and 76% of the atoms' spin on two Se, it has 2 S at 2.59 to 2.65 Å, 4 Se at 2.64 to 2.87 Å and 1 P at 3.17 Å, where Y had 2 S at 2.80 to 2.91 Å, 5 Se at 2.83 to 2.99 Å and 1 P at 3.42 Å (of which 1 Se is now 3.73 Å away), and lies 0.5 Å off the site, and one Se atom has moved 0.7 Å towards the defect's site. At a charge of +3, it has 1 S at 2.56 Å and 3 Se at 2.65 to 2.71 Å, where Y had 2 S at 2.80 to 2.91 Å, 5 Se at 2.83 to 2.99 Å and 1 P at 3.42 Å (of which 1 P is now 3.70 Å away, 2 Se are now 3.40 to 3.51 Å away and 1 S is now 3.39 Å away), and lies 0.3 Å off the site, and 3 Se atoms have moved 0.7 to 0.9 Å off their sites, and two Se have formed a bond of 2.43 Å.", "With self-interaction taken out, the study in r²SCAN traps a hole 0.86 eV from the valence-band top, at a charge of 0. Methods can differ by half an eV or more on such a carrier, even on one structure.", "At a charge of +3 at least one starting structure didn't settle, or rearranged the whole cell, and is left out.", "These further numbers aren't settled. By HSE06's own states, at +3, 0 and −1, (+3/0) lies 0.03 eV above the valence-band top.", "No starting structure put a second hole into the first one's distortion, so a state with two may lie lower than any here, which would deepen its level or add one.", "The remaining notes are on the crystal's structure and ground state.", "Another structure of this formula, one from OQMD in space group P-1 too but with its atoms arranged differently, lies 13 meV per atom below the crystal."]}, "run_times": {"this_property": ["Our DFT code, r²SCAN single point (12 atoms, 36 k-points): 11 s on 4 vCPUs (AMD EPYC).", "Our DFT code, r²SCAN single point (12 atoms, 140 k-points): 12 s on 16 vCPUs (AMD EPYC).", "Our DFT code, r²SCAN single point with band energies, 2 runs (12 atoms, 36 k-points): 9 s (bands at 66 k-points) and 17 s (bands at 126 k-points) on 16 vCPUs (AMD EPYC).", "Our DFT code, r²SCAN single point with band energies, 3 runs (12 atoms): from 16 s (60 k-points, bands at 4 k-points) to 18 s (36 k-points, bands at 15 k-points) on 4 vCPUs (AMD EPYC), summing to 51 s.", "Our DFT code, HSE06 single point with band energies (12 atoms, 36 k-points, bands at 5 k-points): 3.5 min on 16 vCPUs (AMD EPYC).", "Our DFT code, r²SCAN DFPT Γ-point phonons, permittivity and Born charges with their ground state (12 atoms, 48 k-points, further k-points of its own for the field's response): 71 s on 16 vCPUs (Intel Xeon).", "pydefect, finite-size charge corrections, 30 runs: 2 to 5 s each on 4 vCPUs, summing to 88 s.", "Its runs, timed or not, include those on the perfect crystal, and the semilocal search for the defect's structures."]}}